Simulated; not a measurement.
{"formula": "RuP4", "space_group": "P-1", "property": "point defect", "of": {"defect": "Ru vacancy", "site": ["Ru", "2i", 0.0587, 0.6265, 0.3291]}, "method": {"name": "r²SCAN supercell at one k-point, searched from several starting structures in PBEsol, corrected for its size, and set against HSE06's band edges", "program": "VASP 6.6.1, with our DFT code for the band edges and the permittivity, and pydefect 0.10.1 for the correction"}, "notes": ["This method has missed carriers that trap themselves on low-spin Co in its oxides, so it may miss one on Ru here, and a level near a band edge may in truth be deeper.", "The remaining notes are on the crystal's structure and ground state.", "The gap in r²SCAN is typically 20 to 30% too narrow, by our tests."], "structure": {"cell": {"a": 4.732, "b": 7.17, "c": 7.548, "alpha": 111.1, "beta": 90.37, "gamma": 100.52}, "sites": [["Ru", "1a", 0, 0, 0], ["Ru", "2i", 0.0587, 0.6265, 0.3291], ["P", "2i", 0.1787, 0.1616, 0.7849], ["P", "2i", 0.2059, 0.7042, 0.8759], ["P", "2i", 0.273, 0.4272, 0.4508], ["P", "2i", 0.3409, 0.914, 0.5625], ["P", "2i", 0.3912, 0.1691, 0.2316], ["P", "2i", 0.4016, 0.6317, 0.0993]], "relaxed_in": "r²SCAN", "starting_structure": "a measured one from the Crystallography Open Database"}, "values": {"host_band_gap_eV": 1.93, "stable_charges": [-1, -2], "further_charges_may_be_stable": true, "transition_levels": [{"charges": "-1/-2", "above_valence_band_eV": 1.26, "below_conduction_band_eV": 0.66}], "formation_energy_with_fermi_level_at_valence_band_top_eV": {"-1": 2.67, "-2": 3.93}, "formation_energy_with_fermi_level_in_mid_gap_eV": 1.71, "growth_for_these_energies": {"favours_the_defect": "most", "chemical_potentials_from_elements_at_0_K_eV": {"Ru": -2.65}, "in_equilibrium_with": ["elemental P"]}, "opposite_growth": {"chemical_potentials_from_elements_at_0_K_eV": {"Ru": -1.75}, "in_equilibrium_with": ["solid RuP₃ from the Materials Project"], "adds_to_formation_energy_eV": 0.9}, "unpaired_electrons": {"-1": 1, "-2": 0}}, "ground_state": {"method": "r²SCAN", "program": "our DFT code", "energy_above_hull_meV_per_atom": 0, "magnetic_order": "none"}, "notes_on_the_results": {"notes": ["Charges from +4 to −2 were calculated, in a supercell of 75 atoms whose images lie 10.2 Å apart. There, at one mean-value k-point, away from Γ, VASP relaxed 21 defect structures with PBEsol, and then, with r²SCAN, the best at each charge that the defect held. A relaxation stops, often at its first step in the second functional, once it is predicted to gain under 4 meV more in the first or 8 meV in the second, and that gain is counted. One that runs out of steps may have up to 50 meV left. The size correction (after Kumagai and Oba) uses a static permittivity of 17.8 to 19.6 by axis. Of two sites it is on the one that is lowest at a charge of 0, by 0.40 eV in PBEsol. Its other charges were started only there, and on another site its levels may differ.", "Aligned by the mean electrostatic potential, HSE06's valence-band top lies 0.39 eV below r²SCAN's, and its conduction-band bottom 0.21 eV above r²SCAN's, whose gap is 1.32 eV with the supercell's settings. Unless it is said below, a deep level stays put while those edges move, so its depth changes by that edge's shift.", "At a charge of −1, with one unpaired electron and 58% of the atoms' spin on three P and one Ru, its 6 nearest P (at first 2.32 to 2.42 Å away) move by under 0.05 Å on average. At a charge of +2, its 6 nearest P (at first 2.32 to 2.42 Å away) move about 0.05 Å outwards. At a charge of −2, its 6 nearest P (at first 2.32 to 2.42 Å away) move by under 0.05 Å on average.", "At a charge of +2 the defect can capture an electron from the conduction-band bottom, which frees 1.07 eV. Its luminescence isn't settled, since its level (+2/+1) turns on whether one of its orbitals moves with a band edge, which is in doubt, so these numbers are only for information. The atoms then move, by 4.0 amu^½ Å in mass-weighted distance, and give 0.28 eV to phonons, so the emission peaks at 0.79 eV. By the forces that set off that motion, the phonons' mean energy is 21 meV, and so the Huang–Rhys factor is 14. That makes the band 0.18 eV wide at half its height in the cold, and 0.29 eV at 300 K. The two states' parabolas cross 0.55 eV up, which is the classical barrier to capture without light. Any error in HSE06's gap passes into these energies. This capture is at the level (+2/+1), 0.85 eV above the valence-band top and 1.07 eV below the conduction-band bottom. That isn't among the levels above, since the state at a charge of +1 misses being stable by 0.25 eV where it comes nearest. In that state, with one unpaired electron and 43% of the atoms' spin on two P and one Ru, its 6 nearest P (at first 2.32 to 2.42 Å away) move about 0.05 Å outwards.", "The charge +1 misses being stable by 0.24 eV. But its hole is taken to move with the valence-band top from r²SCAN to HSE06, which adds 0.40 eV, while those at +2 aren't, in much the same structure. So it may be stable, and its energy and levels aren't settled. Two or more of the vacancy's holes can bond the anions around it in many ways, and the search began from few of those. In our tests on cations' vacancies a wider one lowered some states by over 1 eV, and changed the stable charges of 25 of 38, mostly by adding a positive one low in the gap. So at the charges that hold that many holes the energy may be too high, and a stable charge or a level may be missing or wrong. Whether a charge more positive than −1 is stable isn't known, since that turns on an energy that this method can't give.", "These numbers aren't settled, and are only for information. With the Fermi level at the valence-band top, the formation energy came out at 1.71 eV at a charge of +4, 1.14 eV at +3, 0.85 eV at +2, 1.70 eV at +1 and 2.46 eV at 0. Counted from the valence-band top, the runs put the level (+2/−1) at 0.61 eV."], "on_the_method": {"known_error": "This sort of defect wasn't checked systematically, but donors' levels deeper than 0.1 eV were 0.4 eV from measured ones on average, and anion vacancies' 0.6 eV; formation energies were 0.5 eV off for Schottky and Frenkel pairs, nearly all in halides, and a like calculation of neutral oxygen vacancies was 0.8 eV off."}}, "run_times": {"this_property": ["Our DFT code, r²SCAN single point (15 atoms, 45 k-points): 9 s on 4 vCPUs (AMD EPYC).", "Our DFT code, HSE06 single point with band energies (15 atoms, 72 k-points, bands at 8 k-points): 4.9 min on 16 vCPUs (AMD EPYC).", "Our DFT code, r²SCAN single point with band energies (15 atoms, 96 k-points, bands at 4 k-points): 10 s on 16 vCPUs (Intel Xeon).", "Our DFT code, r²SCAN DFPT Γ-point phonons, permittivity and Born charges with their ground state (15 atoms, 72 k-points, 240-point k-mesh for the density and further k-points of its own for the field's response): 2.2 min on 16 vCPUs (AMD EPYC).", "pydefect, finite-size charge corrections, 24 runs: 2 to 3 s each on 4 vCPUs (AMD EPYC), summing to 55 s.", "Its runs, timed or not, include those on the perfect crystal, and any on an element, but not those behind its hull of competing phases."]}}